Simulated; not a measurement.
{"formula": "LaRu2", "space_group": "Fd-3m", "property": "Bader charges", "method": {"name": "r²SCAN, with Bader's analysis of the density", "program": "our DFT code", "known_error": "In our tests on over 100 crystals, our DFT code's and VASP's mean charges of an element differed by 0.01 e in the median, and by about 0.3 e at most, in perchlorates, where our DFT code's match a calculation with all the electrons."}, "notes": ["Sites are numbered by element in the order of the structure's list, and are given only where an element's atoms differ by 0.05 e or more.", "A range is over the atoms of one site, which the magnetic order or its distortion makes unlike.", "A Bader charge is not an oxidation state: in a salt it's usually smaller, and in an alloy it also counts how the atoms share the space.", "Our own script averages the atoms' charges, and gives any maximum of the density on a bond between two like atoms of a non-metal or metalloid to those atoms.", "Electrons between the atoms, as in an electride, count as an atom's unless the density has a maximum there.", "The remaining notes are on the crystal's structure and ground state.", "A real form can lie above another if it is made at high pressure or temperature. DFT can also misrank two forms, as r²SCAN puts rutile above anatase, and hcp Co above bcc."], "caution": "The crystal's structure or ground state is in some doubt; see the notes after the results.", "structure": {"origin_choice": 2, "cell": {"a": 7.69}, "sites": [["La", "8a", 0.125, 0.125, 0.125], ["Ru", "16d", 0.5, 0.5, 0.5]], "relaxed_in": "r²SCAN", "starting_structure": "a measured one from the Crystallography Open Database"}, "values": {"mean_charges_e": {"La": 1.3, "Ru": -0.65}, "charges_of_unlike_sites_e": {"Ru": {"from": -0.69, "to": -0.63}}, "mean_basin_volumes_Å3": {"La": 19.4, "Ru": 18.7}}, "ground_state": {"method": "r²SCAN", "program": "our DFT code", "energy_above_hull_meV_per_atom": 62, "magnetic_order": "antiferromagnetic", "kind_of_order_is_decided_in_this_method": false}, "notes_on_the_results": {"notes": ["The remaining notes are on the crystal's structure and ground state.", "Another structure of this formula, one built by analogy with a form of LaOs₂, in space group P6_3/mmc, lies 25 meV per atom below the crystal.", "The magnetic order is undecided, since the lowest states are too close to rank with confidence. DFT often gives a metal weak moments that the real one lacks, so this one's may not be real.", "In its magnetic order, a distortion strains the crystal by up to 2.2%, which is averaged out in the structure that is given.", "The ground state leaves out spin–orbit coupling, which is strong on Ru, and can change or remove the moments, and with them the order and any gap."]}, "run_times": {"this_property": ["Our DFT code, r²SCAN single point with Bader charges (12 atoms, 512 k-points, spin-polarised): 32 s on 16 vCPUs (AMD EPYC)."]}}